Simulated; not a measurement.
{"title": "On bare CoO(100), TaCl₅ converts the oxide: one Co atom leaves with Cl ligands, and the rest of the reagent stays", "sort": "conversion", "process": "A model of a step in thermal atomic layer etching. Materials and reagents are varied systematically, so this pair needn't be a known or workable etch.", "surface": "bare CoO(100). The reacting atom is one of the top Co atoms, chosen for its low coordination. It starts with 5 O as neighbours.", "notation": "Each energy is that of its equation's right side less the left, so it's negative where energy is released. What isn't in square brackets is a gas.", "series": [{"series": "On oxides, TaCl₅ converts the oxide: a metal atom leaves with Cl ligands, and the rest of the reagent stays", "what_changes": "the surface", "here": "bare CoO(100)"}, {"series": "On the (100) face of a rock-salt oxide, TaCl₅ converts the oxide: a metal atom leaves with Cl ligands, and the rest of the reagent stays", "what_changes": "the compound", "here": "CoO"}, {"series": "On bare CoO(100), a reagent converts the oxide: one Co atom leaves with Cl ligands, and the rest of the reagent stays", "what_changes": "the reagent", "here": "TaCl₅"}], "method": {"slab": "The slab was cut from the crystal, at r²SCAN+rVV10's lattice, as a stoichiometric and nonpolar one whose ending the learned potential PET-MAD chose. Both its sides were relaxed in r²SCAN+rVV10 before its lowest atoms were held. Its ions start in high spin, in an antiferromagnetic order. The searches for lower electronic states keep that order, and no Hubbard U is used. For this record DFT relaxed all but the 32 held atoms of the slab's 128 (Co₆₄O₆₄), in a periodic cell of 11.94 by 12.27 Å at 76° (1.42 nm²) that is 25 Å high.", "dft": "Plane-wave PAW DFT in our DFT code, with a cutoff of 570 eV (around which the plane waves fade out), the Γ point alone, Gaussian smearing of 0.02 eV and a dipole correction. Each gas is one molecule in a box, at the same cutoff. Structures were converged on r²SCAN+rVV10's own forces, to 0.03 eV/Å unless a doubt says otherwise, by our optimiser, in which a learned potential only chooses the next point. Each energy is then a single point with a search for lower electronic states, magnetic ones included. The values in HSE06-D3(BJ), rev-vdW-DF2 and RPBE are such single points on r²SCAN+rVV10's structures, and not those methods' own minima or saddles. RPBE has no dispersion term, so can put a state that dispersion binds, as it does a large adsorbed molecule, far too high.", "search": "Each changed surface was searched with the potential PET-MAD-S 1.6, learned from r²SCAN without spin, with D3(BJ) added, in 576 relaxations from random starts, short hot dynamics, ligands placed anew and hops of anions. That potential was shown Mg in place of Co. The lowest forms were then annealed and ranked again by a second learned potential, for further starts. Only forms in which every ligand is whole and bonded to some metal atom or the new centre, and no other metal atom has moved by over 1.6 Å, were counted. Those counts include a deeper search, from new starts and with more moves of anions, for the surface with 1 Ta in place of its Co atom, and 3 Cl adsorbed. Molecules' shapes and spins were searched with the learned potential OrbMol-v2. DFT relaxed the lowest one or few of each, and its own lowest is given. A lower form may exist."}, "known_errors": ["This sort of step hasn't been checked against measurements on surfaces.", "A search with twice the effort and another seed led DFT to a form of one of the changed surfaces over 0.1 eV lower in 11 of 46 repeated cases (by up to 1.33 eV). Those repeats were made without any deeper search. On halides, slabs with 1.5 to 2.1 times the atoms changed 12 cases' energies by 0.076 eV on average (2.1% of their mean size), and by at most 0.22. VASP, on the same structures and where it found the same total moments, changed 26 cases' energies by 0.035 eV on average (1.3% of their mean size), and by at most 0.18. A finer k-mesh changed 24 cases' energies by 0.007 eV on average (0.2% of their mean size), and by at most 0.08.", "With two or more ligands on the atom, one search alone can miss a far lower form. ", "Molecules and crystals passed our check of the changes between like cases, against measured or tabulated enthalpies, which include the vibrations that these energies lack. r²SCAN+rVV10's mean errors, with their shares of the enthalpies' mean size, were 0.17 eV (5%) for 19 sublimations of halides, 0.10 eV (9%) for 13 gaseous dimers and adducts, 0.31 eV (33%) for 9 gas reactions that each exchange two to four F for Cl (half of it from InF₃ alone) and 0.33 eV (35%) for 4 reactions that form gaseous acetylacetonates. In the first two groups its values mostly lie above the enthalpies. On r²SCAN+rVV10's structures the four shares were 4, 8, 50 and 52% in HSE06-D3(BJ); 11, 10, 39 and 46% in rev-vdW-DF2; 43, 42, 41 and 53% in RPBE; 4, 5, 35 and 24% in ωB97M-V.", "Energies are electronic ones, extrapolated to no smearing, with no zero-point, thermal or entropy terms and no spin–orbit coupling. They hold for this slab and coverage, and the slab's size wasn't varied for this case.", "These are differences between minima. No barrier was calculated, nor any decomposition of the ligands, and each gas is the one written molecule, though some would condense or form larger ones.", "A conversion counts from the free reagent and the bare surface, so it includes the binding of all that stays. The merely adsorbed reagent may lie far lower, so a negative value doesn't show that the oxide is etched."], "doubts": ["Some of these results are doubtful; see the notes after them."], "values": [{"quantity": "energy of the conversion", "definition": "[the starting surface] + TaCl₅ → [the surface with 1 Ta in place of its Co atom, and 3 Cl adsorbed] + CoCl₂", "eV": {"r²SCAN+rVV10": -2.67, "HSE06-D3(BJ)": -2.79, "rev-vdW-DF2": -2.69, "RPBE": -2.07}, "agreement": "The 3 methods with dispersion agree on the sign, and span 0.12 eV, or 4% of r²SCAN+rVV10's value. RPBE, without dispersion, has the same sign as r²SCAN+rVV10."}], "notes": ["In rev-vdW-DF2 a slab has next to no gap where r²SCAN+rVV10 gives it one, so those values are less sure.", "HSE06-D3(BJ)'s values are less sure, since the program warned of the starting surface and the surface with 1 Ta in place of its Co atom, and 3 Cl adsorbed (dispersion reference change).", "D3's coefficients for Co switch near these structures, by a step of about 0.08 eV for each such atom, so HSE06-D3(BJ)'s values, and any that build on them, are less sure."], "states": {"about": "All of these are r²SCAN+rVV10's, unless a key names another method. An atom's number is its place in the cell, and a bonded neighbour is any atom within about 1.3 times the sum of the covalent radii. Atoms' moments are Hirshfeld's. A slab's gap and edges are those of the whole thin slab at its k-points, surface states and underside included, so they aren't the material's own. Where a molecule has no bound empty level, its LUMO is a state of its box. The dipole is the whole cell's, and is positive where its positive end is on top. Numbers differ from state to state. Positions are those of the reacting atom, its ligands and their bonded neighbours, or of the atoms around a vacancy, with the vacuum along +z.", "each": [{"state": "the starting surface", "formula": "Co₆₄O₆₄", "bonded_neighbours_Å": {"Co55": "O103 2.09, O106 2.09, O81 2.10, O108 2.12, O105 2.12"}, "bonds_that_tie_it_to_the_surface_Å": {"Co55": [2.09, 2.09, 2.1, 2.12, 2.12]}, "bader_charges_e": {"Co55": 1.3}, "moments_muB": {"cell": 0.0, "Co55": 2.58, "sizes on the other Co": "2.53 to 2.58"}, "gap_eV": {"r²SCAN+rVV10": 1.05, "HSE06-D3(BJ)": 3.11}, "band_edges_from_the_vacuum_eV": {"r²SCAN+rVV10": {"highest_filled": -4.02, "lowest_empty": -2.96}, "HSE06-D3(BJ)": {"highest_filled": -5.07, "lowest_empty": -1.96}}, "dipole_e_Å": -0.01, "positions_Å": "Co55 2.99 6.04 12.30; O81 2.99 5.98 10.21; O103 1.49 7.51 12.33; O105 1.49 4.53 12.33; O106 4.48 7.51 12.33; O108 4.48 4.53 12.33"}, {"state": "TaCl₅", "formula": "TaCl₅", "bonded_neighbours_Å": {"Ta1": "Cl5 2.27, Cl4 2.27, Cl6 2.27, Cl2 2.32, Cl3 2.32"}, "bader_charges_e": {"Ta1": 2.56, "Cl6": -0.5}}, {"state": "the surface with 1 Ta in place of its Co atom, and 3 Cl adsorbed", "formula": "Co₆₃TaO₆₄Cl₃", "other_starts_relaxed_by_dft_lie_higher_by_eV": [0.01, 0.02, 0.3], "bonded_neighbours_Å": {"Ta128": "O102 1.92, O105 1.92, O104 2.07, O107 2.09, O80 2.15, Cl130 2.32"}, "bonds_that_tie_it_to_the_surface_Å": {"Ta128": [1.92, 1.92, 2.07, 2.09, 2.15]}, "ligands'_bonds_to_metal_atoms_Å": ["Cl: Cl129–Co52 2.38, Cl129–Co55 2.34", "Cl: Cl130–Ta128 2.32", "Cl: Cl131–Co49 2.38, Cl131–Co55 2.34"], "bader_charges_e": {"Ta128": 2.9, "Cl129": -0.63, "Cl130": -0.6, "Cl131": -0.63, "sum over the ligands": -1.86}, "moments_muB": {"cell": -3.0, "Ta128": -0.03, "sizes on the other Co": "2.53 to 2.60"}, "gap_eV": {"r²SCAN+rVV10": 0.91, "HSE06-D3(BJ)": 3.07}, "band_edges_from_the_vacuum_eV": {"r²SCAN+rVV10": {"highest_filled": -5.08, "lowest_empty": -4.17}, "HSE06-D3(BJ)": {"highest_filled": -6.22, "lowest_empty": -3.16}}, "dipole_e_Å": -0.92, "positions_Å": "Co49 5.94 9.00 12.50; Co52 0.03 9.03 12.51; Co55 2.98 9.74 13.38; O80 3.00 5.95 10.35; O102 1.51 7.19 12.32; O104 1.59 4.46 12.25; O105 4.49 7.17 12.32; O107 4.39 4.43 12.27; Ta128 2.99 5.98 12.50; Cl129 1.11 9.10 14.63; Cl130 2.99 5.78 14.81; Cl131 4.85 9.09 14.63"}, {"state": "CoCl₂", "formula": "CoCl₂", "bonded_neighbours_Å": {"Co1": "Cl2 2.06, Cl3 2.06"}, "bader_charges_e": {"Co1": 1.06, "Cl2": -0.53, "Cl3": -0.53}, "moments_muB": {"molecule": 3.0, "Co1": 2.58, "Cl2": 0.21, "Cl3": 0.21}, "homo_lumo_gap_eV": {"r²SCAN+rVV10": 1.79, "HSE06-D3(BJ)": 4.3}, "positions_Å": "Co1 8.00 8.01 8.01; Cl2 9.47 9.05 7.00; Cl3 6.54 6.96 9.01"}]}, "notes_on_the_results": {"doubts": ["The single point of the surface with 1 Ta in place of its Co atom, and 3 Cl adsorbed has a force of 0.27 eV/Å, where the run that made its structure had 0.03."]}, "run_times": ["r²SCAN+rVV10 relaxation in our DFT code, with the learned potential PET-MAD choosing the steps, 6 runs (128 to 131 atoms): 1,036 to 6,740 s each on 16 vCPUs (AMD EPYC, Intel Xeon).", "r²SCAN+rVV10 single point in our DFT code, with a search for lower electronic states, 5 runs (128 to 131 atoms): 737 to 6,393 s each on 16 vCPUs (AMD EPYC, AMD EPYC 9755, Intel Xeon, Intel Xeon 6975P-C).", "search for low forms with the learned potential PET-MAD and D3(BJ), 4 runs (129 to 131 atoms): 1,459 to 2,988 s each on 16 vCPUs (AMD EPYC).", "search for low forms with the learned potential PET-MAD and D3(BJ) (128 atoms): 2,340 s on 32 vCPUs (AMD EPYC).", "rev-vdW-DF2 single point in our DFT code, with a search for lower electronic states, 2 runs (128 to 131 atoms): 273 to 890 s each on 16 vCPUs (AMD EPYC, AMD EPYC 9755).", "RPBE single point in our DFT code, with a search for lower electronic states, 2 runs (128 to 131 atoms): 866 to 1,157 s each on 16 vCPUs (AMD EPYC).", "HSE06-D3(BJ) single point in our DFT code, with a search for lower electronic states (128 atoms): 78 s on one H200.", "search for a molecule's low forms with the learned potential OrbMol-v2, 2 runs (3 to 6 atoms): 11 to 12 s each on 8 vCPUs (AMD EPYC, Intel Xeon).", "r²SCAN+rVV10 relaxation of a molecule in our DFT code, with the learned potential OrbMol-v2 choosing the steps, 2 runs (3 to 6 atoms): 29 to 84 s each on 16 vCPUs (AMD EPYC).", "r²SCAN+rVV10 single point of a molecule in our DFT code, with a search for lower electronic states, 2 runs (3 to 6 atoms): 79 to 105 s each on 8 vCPUs (AMD EPYC).", "rev-vdW-DF2 single point of a molecule in our DFT code, with a search for lower electronic states, 2 runs (3 to 6 atoms): 40 to 66 s each on 8 vCPUs (AMD EPYC).", "RPBE single point of a molecule in our DFT code, with a search for lower electronic states, 2 runs (3 to 6 atoms): 25 to 36 s each on 8 vCPUs (AMD EPYC).", "HSE06-D3(BJ) single point of a molecule in our DFT code, with a search for lower electronic states, 2 runs (3 to 6 atoms): 8 to 17 s each on one H200.", "ωB97M-V single point of a molecule in our DFT code, with a search for lower electronic states, 2 runs (3 to 6 atoms): 14 to 27 s each on one H200.", "anneals by molecular dynamics, and relaxations with a learned potential, and not DFT (131 atoms): 117 s on one shared H100.", "HSE06-D3(BJ) single point in our DFT code, with a search for lower electronic states (131 atoms): 109 s on one H100."]}